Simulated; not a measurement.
{"formula": "V2Ni5Ir", "space_group": "Pbam", "property": "relaxed structure and formation energy", "method": {"name": "r²SCAN", "program": "dft", "known_error": "On magnetic metals in our tests, it missed measured formation enthalpies by 0.08 eV per atom and volumes by 2% on average. Its competing phases and elements may have used any of our builds. Put on one zero, their energies agreed within 0.13 meV per atom in nine of ten, but about one magnetic run in fifty ended in another state."}, "notes": ["A learned potential took the relaxation's first steps, and DFT finished it. No distortion of lower symmetry was looked for, except any that an order of spins or orbitals brings, so the crystal may be unstable against one.", "The values with spin–orbit coupling rest on a further run, with no atom moved and the spins started along c. All the others leave it out.", "The hull is built from a list of measured and predicted phases of these elements, in the same method. Most of those were relaxed by a learned potential and then loosely by DFT, which in a few left the potential's cell as it was.", "In our tests the cohesive energies of 22 transition metals missed by 0.4 eV per atom on average, and a compound carries its elements' errors in proportion.", "The states at the Fermi level are averaged over about 0.1 eV.", "A label such as Ni1 counts that element's sites, in the structure's order.", "The formation energy is relative to bcc V, ferromagnetic fcc Ni and fcc Ir.", "Our list of phases has no other structure of this formula, so none was compared.", "r²SCAN can give a metal moments that are too large, or that the real one lacks, and can choose the wrong order."], "caution": "Some of these results are doubtful; see the notes after them.", "structure": {"cell": {"a": 5.099, "b": 10.178, "c": 3.539}, "sites": [["V", "4g", 0.248, 0.3726, 0], ["Ni", "2b", 0, 0, 0.5], ["Ni", "4g", 0.236, 0.1294, 0], ["Ni", "4h", 0.0134, 0.7512, 0.5], ["Ir", "2d", 0, 0.5, 0.5]], "relaxed_in": "r²SCAN", "before_relaxation": {"source": "a calculated one from the Alexandria database", "space_group": "Pbam", "cell": {"a": 5.146, "b": 10.27, "c": 3.579}, "sites": [["V", "4g", 0.2483, 0.3731, 0], ["Ni", "2b", 0, 0, 0.5], ["Ni", "4g", 0.2373, 0.1293, 0], ["Ni", "4h", 0.0127, 0.751, 0.5], ["Ir", "2d", 0, 0.5, 0.5]]}}, "values": {"formation_energy_eV_per_atom": -0.248, "energy_above_hull_meV_per_atom": 30, "cohesive_energy_eV_per_atom": 5.21, "band_gap_eV": 0.0, "states_at_fermi_level_per_eV_per_atom": 0.88, "unenhanced_sommerfeld_coefficient_mJ_per_K2_per_mol_of_atoms": 2.08, "density_g_per_cm3": 10.62, "volume_Å3_per_atom": 11.48, "magnetic_order": "antiferromagnetic", "kind_of_order_is_decided_in_this_method": false, "net_moment_μB_per_formula_unit": 0.0, "formation_energy_with_spin_orbit_eV_per_atom": -0.248, "band_gap_with_spin_orbit_eV": 0.0, "states_at_fermi_level_with_spin_orbit_per_eV_per_atom": 0.88, "dimensions_of_bonding": 3, "is_polar": false, "nearest_neighbours_Å": {"V–Ni": 2.48, "Ni–Ni": 2.5, "V–Ir": 2.53}, "neighbours": {"V": "10 Ni at 2.48 to 2.61 Å and 2 Ir at 2.53 Å [cuboctahedron]", "Ni1": "6 Ni (4 at 2.51 and 2 at 2.53 Å), 4 V at 2.54 Å and 2 Ir at 2.55 Å [cuboctahedron]", "Ni2": "4 V (1 at 2.48, 1 at 2.49 and 2 at 2.61 Å), 6 Ni (2 at 2.50 and 4 at 2.51 Å) and 2 Ir at 2.58 Å [cuboctahedron]", "Ni3": "4 V (2 at 2.48 and 2 at 2.55 Å), 7 Ni at 2.50 to 2.55 Å and 1 Ir at 2.56 Å [cuboctahedron]", "Ir": "4 V at 2.53 Å and 8 Ni (2 at 2.55, 2 at 2.56 and 4 at 2.58 Å) [cuboctahedron]"}, "shortest_distances_of_other_pairs_Å": {"V–V": 3.54, "Ir–Ir": 3.54}, "lowest_mixture_of_other_formulas": [{"formula": "VNi3", "space_group": "I4/mmm", "share_of_atoms": 0.833, "formation_energy_eV_per_atom": -0.223, "structure_is_from": "the Materials Project"}, {"formula": "VIr3", "space_group": "P6_3/mmc", "share_of_atoms": 0.167, "formation_energy_eV_per_atom": -0.554, "structure_is_from": "the Materials Project"}], "energy_above_that_mixture_meV_per_atom": 30}, "notes_on_the_results": {"notes": ["The VIr₃ in the mixture lies 19 meV per atom below a measured form, which is in space group Pm-3m (COD 1538096).", "The magnetic order is undecided, since the lowest states are too close to rank with confidence."]}, "run_times": {"relaxation_and_ground_state": ["The learned potential PET-OMat, first guess at the structure, which DFT may not use (16 atoms): 7 s on 4 vCPUs (AMD EPYC).", "r²SCAN single point, 2 runs (16 atoms): 30 s (240 k-points, light settings) and 34 s (60 k-points, spin-polarised) on 4 vCPUs (Intel Xeon).", "r²SCAN single point, 15 runs (spin-polarised): from 21 s (16 atoms, 240 k-points, light settings) to 2.0 min (32 atoms, 256 k-points) on 16 vCPUs (Intel Xeon), summing to 13 min.", "r²SCAN relaxation (16 atoms, 216 k-points, spin-polarised, 5 steps): 23 s on 16 vCPUs (AMD EPYC).", "r²SCAN single point, 6 runs (spin-polarised, light settings): from 91 s (32 atoms, 120 k-points) to 26 min (32 atoms, 135 k-points) on 16 vCPUs (Intel Xeon), summing to 46 min.", "r²SCAN relaxation (32 atoms, 108 k-points, spin-polarised, 7 steps): 7.6 min on 16 vCPUs (Intel Xeon).", "r²SCAN single point with band energies (32 atoms, 256 k-points, bands at 138 k-points, spin-polarised): 3.4 min on 16 vCPUs (Intel Xeon).", "r²SCAN single point with density of states (32 atoms, 64 k-points, 512-point k-mesh for the density of states, spin-polarised): 1.9 min on 16 vCPUs (Intel Xeon).", "r²SCAN+SOC single point with density of states (32 atoms, 64 k-points, 512-point k-mesh for the density of states): 6.7 min on 16 vCPUs (Intel Xeon).", "Together these used 21 vCPU-hours."]}}